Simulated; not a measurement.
{"formula": "BaYb2Si3O10", "space_group": "P2_1/m", "property": "band gap", "method": {"name": "HSE06, without phonons or spin–orbit coupling", "program": "dft", "known_error": "We have no test on such magnets, and in our tests on 44 magnetic insulators of 3d metals HSE06 missed the measured gap by 0.7 eV on average."}, "notes": ["Spin–orbit coupling, which is left out, splits a partly filled f shell, and may change this gap markedly.", "Coordinates of k are in the reciprocal axes of the conventional cell.", "The remaining notes are on the crystal's structure and ground state.", "r²SCAN binds trivalent Yb too weakly, by about 0.6 eV for each Yb atom beyond its usual error, and divalent YbCl₂ by 0.4, in our tests against measurement. It also puts Yb's filled 4f levels too high, which narrows the gap of a compound of divalent Yb or closes it.", "r²SCAN can choose the wrong magnetic order, or give one to a crystal that really has none."], "values": {"band_gap_eV": 4.83, "gap_type": "indirect, but nearly direct", "valence_top_at": "Γ", "conduction_bottom_at": "zone-boundary point k = (0.5, 0, 0)", "least_direct_gap_eV": 4.84, "least_direct_gap_at": "Γ", "band_gap_with_spin_orbit_eV": null}, "structure": {"cell": {"a": 5.387, "b": 12.106, "c": 6.797, "beta": 106.64}, "sites": [["Ba", "2e", 0.2392, 0.25, 0.4829], ["Yb", "4f", 0.1557, 0.5998, 0.18], ["Si", "2e", 0.4197, 0.25, 0.0143], ["Si", "4f", 0.3047, 0.5589, 0.7107], ["O", "2e", 0.1248, 0.25, 0.8666], ["O", "2e", 0.6349, 0.25, 0.8908], ["O", "4f", 0.1038, 0.5486, 0.8515], ["O", "4f", 0.1596, 0.6195, 0.4973], ["O", "4f", 0.4379, 0.0574, 0.6909], ["O", "4f", 0.453, 0.1422, 0.1653]], "relaxed_in": "r²SCAN", "starting_structure": "a measured one from the Crystallography Open Database"}, "ground_state": {"method": "r²SCAN", "program": "dft", "energy_above_hull_meV_per_atom": 0, "band_gap_eV": 0.96, "band_gap_with_spin_orbit_eV": 0.82, "magnetic_order": "antiferromagnetic"}, "notes_on_the_results": {"notes": ["HSE06 with spin–orbit coupling isn't set up here for magnets. The change that the coupling makes in r²SCAN would leave a gap of 4.69 eV, but what it does to this partly filled shell there needn't hold in HSE06."]}, "run_times": {"this_property": ["HSE06 single point with band energies (32 atoms, 18 k-points, bands at 6 k-points, spin-polarised): 44 min on 16 vCPUs (AMD EPYC)."]}}